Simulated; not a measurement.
{"step": "HCHO* → CH2* + O*", "covered_by": "CO*, 10 in the cell, or 9.8 a nm²", "face": "Ru(0001)", "about": "Part of a network of reactions for the thermal atomic layer deposition of Ru on itself. The slab was cut from the crystal at rev-vdW-DF2's lattice (a = 2.711, c = 4.276 Å), and is 6.4 Å thick, with its lowest 50% of atoms held. In rev-vdW-DF2's tests of this slab with Cl, CO and an adatom, a finer k-mesh than the energies' moved an energy of adsorption by up to 0.01 eV (0.5%), a wider cell (where the site was the same) by 0.01 eV (0.6%), and more held layers by 0.07 eV (3.3%), where the percentages are of those energies' mean size.", "method": "Plane-wave PAW DFT in our DFT code. rev-vdW-DF2 made the structures and vibrations, from starts that learned potentials proposed, and r²SCAN+rVV10, optB88-vdW and RPBE are single points on those structures. optB88-vdW is close kin to rev-vdW-DF2, so their agreement shows little. RPBE has no dispersion, so it binds large fragments too weakly, to the slab and to each other. A star marks what is adsorbed. Energies are electronic, with no zero-point energy unless they say so. PET-MAD ran with D3 dispersion. The slab is Ru64, with its lowest 32 atoms held, in a cell of 1.02 nm² by 22.5 Å, with a dipole correction. Its k-mesh is 2×2 shifted for structures and 3×3 shifted for energies, which are extrapolated from a Gaussian smearing of 0.2 eV. Each energy had a search for lower electronic states. rev-vdW-DF2's also tested for a magnet, and the other methods have spin only where it found one. In a bond or a structure the slab's atoms are marked (s) and the layer's (l), and z is from the slab's highest atom under the layer alone. Atoms count as bonded within 1.22 times the sum of their covalent radii plus 0.1 Å, and hollows of different stacking aren't told apart. Wavenumbers are with the slab held still, so by the reduced mass the stretch of a bond to one of its atoms is too low, by up to about half where that atom is much the lighter. The layer is held still too, so the stretch of a heavy atom's bond to one of its light atoms can be several times too low. The layer's copies are spectators, and whatever the equation names is added to them. Every structure has that same count, which stay whole on the slab but are arranged anew, and its energy is taken against the layer alone, as its own search arranged it, which needn't be the lowest way. What is added can squeeze the spectators into the rest of a small cell, which can cost more than on a wide face at this coverage. Only a metal atom that is added, bare or in a complex, may bond to spectators, and not if one of its ligands is their like. Any other bond to one counts as another species, and so as another step. Whether such a layer would form, or last at a process's temperature, isn't tested here. Each reactant and product is at its lowest found, in a cell of its own with the whole layer.", "the_layer_alone_in_rev-vdW-DF2": {"copies_by_their_bonds": {"C to 3 Ru": 7, "C to 1 Ru": 3}}, "search": "The learned potential PET-MAD began 18 scans and 40 guesses with the bonds half made, tried tops in 112 further arrangements of the spectators, and refined the lowest. DFT tried 3 of its lowest paths, and a lower one may exist. Moves between sites, of the spectators too, are taken to be faster than the step.", "known_errors": ["Against 15 barriers of small molecules on Ru, Rh, Ir and NiAl, derived from measurements (three are those of functionals that match molecular beams, one of them RPBE), the mean absolute error was 0.41 eV (46% of the mean size) in rev-vdW-DF2, 0.50 (55%) in r²SCAN+rVV10, 0.35 (39%) in optB88-vdW and 0.16 (18%) in RPBE. On average rev-vdW-DF2 put the 7 from the gas 0.56 eV (77%) too low, the 5 splittings on the surface 0.29 eV (31%) too low and the 3 recombinations 0.28 eV (22%) too high. In rev-vdW-DF2, 29 differences between them of over 0.2 eV (0.87 on average) were 58% off, and 86% had the right sign. So rev-vdW-DF2 missed our pass mark (0.2 eV and 25%, with differences under 50% off and 85% right in sign). RPBE met it. Trends between faces are barely tested. No measured case had a halogen, a precursor or a large ligand, or was on Mo or a silicide.", "That check is of clean faces. Among spectators only two values were checked, water's binding among O on Ru and CO's barrier to burning among O on Rh (with 0.44 of a layer, against the measured 0.5), and the mean absolute error was 0.18 eV (20% of the mean size) in rev-vdW-DF2, 0.33 (37%) in r²SCAN+rVV10, 0.18 (21%) in optB88-vdW and 0.27 (30%) in RPBE. These are too few for a pass.", "A lower arrangement may exist. A fragment that is no step's reactant has seldom had such a start.", "Of 161 random states and tops on covered faces, a search twice as long from another seed found one lower by over 0.1 eV for 29 (18%), by 1.12 eV at most, and only a higher one for 25. It found one for 1 of the 2 that had none.", "In 14 random cases with no spin in the narrower cells, VASP's r²SCAN+rVV10 gave the saddles' heights over their two ends within 0.008 eV of this program's on average (1.0% of their mean size), and 0.04 eV at worst."], "outcome": "The top is a saddle that was converged on DFT's forces, with a negative curvature along its mode. DFT relaxations from its two sides gave the structures before and after it. Those could stop at 0.05 eV/Å, so either may be a shelf and no true minimum.", "top_above_the_reactants_eV": {"covered": {"rev-vdW-DF2": 1.03, "r²SCAN+rVV10": 1.01, "optB88-vdW": 1.13, "RPBE": 1.33, "range": "0.32 eV, 28% of their mean size (0.12 eV without RPBE)"}, "clean": {"rev-vdW-DF2": 0.83, "r²SCAN+rVV10": 0.89, "optB88-vdW": 0.82, "RPBE": 0.85}}, "top_above_the_free_molecule_eV": {"covered": {"rev-vdW-DF2": -0.1, "r²SCAN+rVV10": -0.28, "optB88-vdW": -0.05, "RPBE": 1.23, "range": "1.51 eV, 364% of their mean size (0.23 eV without RPBE)", "signs": "differ, but only by RPBE's"}, "clean": {"rev-vdW-DF2": -0.56, "r²SCAN+rVV10": -0.72, "optB88-vdW": -0.54, "RPBE": 0.26}}, "top_above_the_products_eV": {"covered": {"rev-vdW-DF2": 1.81, "r²SCAN+rVV10": 1.84, "optB88-vdW": 1.76, "RPBE": 1.8, "range": "0.08 eV, 4% of their mean size (0.08 eV without RPBE)"}, "clean": {"rev-vdW-DF2": 2.01, "r²SCAN+rVV10": 2.24, "optB88-vdW": 1.9, "RPBE": 1.87}}, "reaction_energy_eV": {"covered": {"rev-vdW-DF2": -0.77, "r²SCAN+rVV10": -0.83, "optB88-vdW": -0.64, "RPBE": -0.47, "range": "0.36 eV, 53% of their mean size (0.19 eV without RPBE)", "signs": "agree"}, "clean": {"rev-vdW-DF2": -1.17, "r²SCAN+rVV10": -1.35, "optB88-vdW": -1.08, "RPBE": -1.02}}, "rise_of_the_top_from_the_clean_face_eV": {"rev-vdW-DF2": 0.46, "r²SCAN+rVV10": 0.44, "optB88-vdW": 0.49, "RPBE": 0.97, "range": "0.53 eV, 90% of their mean size (0.05 eV without RPBE)", "signs": "agree"}, "rates": {"about": "By transition-state theory, at kT/h over the highest in free energy of the top and the two sides, with no tunnelling, diffusion or count of equivalent paths. Where two fragments meet, a constant is per site, and is to be multiplied by both coverages. The adsorbate's atoms vibrate harmonically on a rigid slab, with imaginary modes and those under 50 cm⁻¹ raised to that, which understates the entropy of what is loosely bound. They leave out the layer's own vibrations and the entropy of its arrangements.", "°C": [200, 300, 400], "forward": {"rev-vdW-DF2_zero_point_change_to_the_top_eV": -0.07, "rev-vdW-DF2_prefactor_over_the_top_at_300_°C_per_s": "1.3e+12", "log10_rate_constant_per_s": {"rev-vdW-DF2": [1.8, 3.6, 4.9], "r²SCAN+rVV10": [2.1, 3.9, 5.1], "optB88-vdW": [0.8, 2.8, 4.2], "RPBE": [-1.3, 1.0, 2.7], "range": [3.4, 2.9, 2.4], "range_without_RPBE": [1.3, 1.1, 0.9]}}, "backward": {"rev-vdW-DF2_zero_point_change_to_the_top_eV": 0.03, "rev-vdW-DF2_prefactor_over_the_top_at_300_°C_per_s": "1.3e+13", "log10_rate_constant_per_s": {"rev-vdW-DF2": [-6.5, -3.1, -0.6], "r²SCAN+rVV10": [-6.9, -3.4, -0.9], "optB88-vdW": [-6.0, -2.6, -0.3], "RPBE": [-6.4, -3.0, -0.5], "range": [0.9, 0.8, 0.6], "range_without_RPBE": [0.9, 0.8, 0.6]}}, "from_the_gas": {"about": "Of an ideal gas that is trapped at every collision, and then either leaves or takes this step, on 15 sites a nm². It assumes a free way to where the path begins, which may be a ready hole in the layer, so the real chance may be orders of magnitude lower.", "collisions_per_site_and_s_at_10_Pa": [15000.0, 13000.0, 12000.0], "log10_chance_per_collision_if_the_way_in_is_free": {"rev-vdW-DF2": [-3.7, -3.8, -3.8], "r²SCAN+rVV10": [-1.8, -2.1, -2.4], "optB88-vdW": [-4.2, -4.2, -4.1], "RPBE": [-17.8, -15.4, -13.7], "range": [16.0, 13.3, 11.3], "range_without_RPBE": [2.4, 2.1, 1.7]}}}, "in_rev-vdW-DF2": {"apart": {"HCHO*": "O to 1 Ru", "CH2*": "C to 3 Ru; H to 1 Ru", "O*": "O to 3 Ru"}, "along_the_path": {"before": {"eV_against_the_top_on_the_structures_mesh": -0.81, "parting_C1–O4_Å": 1.4, "bonded": "C to 1 Ru; O to 2 Ru"}, "top": {"eV_against_the_top_on_the_structures_mesh": 0.0, "parting_C1–O4_Å": 1.98, "bonded": "C to 1 Ru; O to 3 Ru"}, "after": {"eV_against_the_top_on_the_structures_mesh": -0.67, "parting_C1–O4_Å": 2.48, "bonded": "C to 2 Ru; O to 3 Ru"}}, "at_the_top": {"bonds_to_the_slab_Å": {"C1–Ru(s)": [2.04], "O4–Ru(s)": [2.05, 2.05, 2.13]}, "own_bonds_Å": {"C1–H2": 1.09, "C1–H3": 1.09}, "bader_charge_e": -0.71, "bader_charges_e": {"C1": -0.14, "H2": 0.11, "H3": 0.11, "O4": -0.79}, "work_function_eV": {"the_layer_alone": 6.91, "with_it": 6.77}, "wavenumbers_cm-1": "368i 196 250 365 463 494 627 723 1024 1371 3014 3088", "to_the_nearest_spectators_Å": ["H3–C(l) 2.44", "H2–C(l) 2.45", "C1–C(l) 2.74"], "structure_Å": "C1 0.00 0.00 1.82; H2 0.36 -0.83 2.44; H3 -0.54 0.72 2.44; O4 -1.64 -0.97 1.31; Ru(s) 0.97 0.54 0.10; Ru(s) -3.01 -1.76 -0.12; Ru(s) -0.36 -1.78 -0.07; Ru(s) -1.71 0.55 -0.06; C(l) -0.29 3.06 1.82; C(l) 2.51 -1.82 1.82; C(l) 2.36 1.33 1.44"}}, "doubts": ["The barrier to getting through the layer from the gas has no estimate here, and may be what limits this step."], "run_times": ["a search for a fragment's layers with the learned potential PET-MAD (104 atoms): 2,716 s on 16 vCPUs (AMD EPYC).", "anneals by molecular dynamics, and relaxations with a learned potential, and not DFT (84 atoms): 67 s on one shared H100.", "relaxations with a learned potential, and not DFT (84 atoms): 2 s on one shared H100.", "rev-vdW-DF2 relaxation of a slab in our DFT code, 4 runs (84 atoms): 60 to 220 s each on 16 vCPUs (AMD EPYC, Intel Xeon).", "rev-vdW-DF2 single point on a slab in our DFT code, with a search for lower electronic states, 3 runs (84 to 88 atoms): 22 to 355 s each on 16 vCPUs (AMD EPYC, Intel Xeon).", "a search for a fragment's poses with the learned potential PET-MAD (68 atoms): 86 s on 16 vCPUs (AMD EPYC).", "a search for a step's saddles with the learned potential PET-MAD, 2 runs (68 to 88 atoms): 395 to 1,752 s each on 16 vCPUs (AMD EPYC).", "a search for a fragment's poses among spectators with the learned potential PET-MAD (88 atoms): 393 s on 16 vCPUs (Intel Xeon).", "rev-vdW-DF2 search for a saddle and its ends in our DFT code, with the learned potential PET-MAD choosing the steps (88 atoms): 2,332 s on 16 vCPUs (Intel Xeon).", "r²SCAN+rVV10 single point on a slab in our DFT code, with a search for lower electronic states, 2 runs (84 to 88 atoms): 137 to 434 s each on 16 vCPUs (AMD EPYC, Intel Xeon).", "optB88-vdW single point on a slab in our DFT code, with a search for lower electronic states, 2 runs (84 to 88 atoms): 42 to 57 s each on 16 vCPUs (AMD EPYC).", "RPBE single point on a slab in our DFT code, with a search for lower electronic states, 2 runs (84 to 88 atoms): 32 to 36 s each on 16 vCPUs (AMD EPYC).", "rev-vdW-DF2 force constants of an adsorbate by finite differences in our DFT code (88 atoms): 651 s on 16 vCPUs (Intel Xeon)."]}